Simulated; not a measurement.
{"formula": "C9H13NO3", "space_group": "P2_1", "property": "relaxed structure and formation energy", "method": {"name": "r²SCAN+rVV10", "program": "dft", "known_error": "On molecular and organic crystals with hydrogen in our tests, none with a Hubbard U, it put 14 formation energies 0.1 eV per atom below their measured enthalpies, and made volumes 5% too small, on average. Its competing phases and elements may have used any of our builds. Put on one zero, their energies agreed within 0.13 meV per atom in nine of ten, but about one magnetic run in fifty ended in another state."}, "notes": ["The hull is built from a list of measured and predicted phases of these elements, in the same method. Most of those were relaxed by a learned potential and then loosely by DFT, which in a few left the potential's cell as it was.", "The formation energy leaves out zero-point energy, which matters with so much hydrogen, and in our tests those of compounds rich in N–H bonds lay 0.06 to 0.19 eV per atom below their measured enthalpies.", "The cohesive energy is relative to free atoms, and not to free molecules.", "An organic compound can lie far above the hull and still keep, since its bonds change only over high barriers.", "The groups are judged by their atoms' distances, and leave out bonds to metals.", "A label such as C1 counts that element's sites, in the structure's order.", "The formation energy is relative to graphite, H₂ molecules, O₂ molecules and N₂ molecules.", "Our list of phases has no other structure of this formula, so none was compared.", "In a crystal of molecules, the gap in r²SCAN+rVV10 was typically 35 to 45% narrower than by G₀W₀ in our tests."], "values": {"formation_energy_eV_per_atom": -0.318, "energy_above_hull_meV_per_atom": 159, "cohesive_energy_eV_per_atom": 4.67, "band_gap_eV": 3.78, "gap_is_direct": false, "least_direct_gap_eV": 3.82, "density_g_per_cm3": 1.39, "volume_Å3_per_atom": 8.39, "magnetic_order": "none", "covalent_groups_of_non_metals_per_formula_unit": {"C9H13NO3": 1}, "dimensions_of_bonding": 0, "is_polar": true, "nearest_neighbours_Å": {"H–O": 0.98, "H–N": 1.05, "C–H": 1.08, "C–O": 1.34, "C–C": 1.39}, "neighbours": {"C1, C8 and C9": "1 H at 1.08 to 1.09 Å and 2 C at 1.39 to 1.40 Å (C–C–C 120 to 122°)", "C2": "1 H at 1.10 Å, 1 O at 1.42 Å and 2 C at 1.51 and 1.52 Å", "C3 and C6": "1 O at 1.34 to 1.36 Å and 2 C at 1.39 to 1.41 Å", "C4": "3 C (2 at 1.39 and 1 at 1.51 Å)", "C5": "2 H at 1.09 Å (108° apart), 1 N at 1.49 Å and 1 C at 1.52 Å (N–C–C 112°)", "C7": "3 H at 1.09 Å and 1 N at 1.48 Å", "H1, H2, H6, H7, H9, H10, H11, H12 and H13": "1 C at 1.08 to 1.10 Å", "H3 and H5": "1 N at 1.05 to 1.06 Å, facing 1 O at 1.64 to 1.67 Å (N–H···O 162 to 166°)", "H4": "1 O at 1.00 Å, facing 1 O at 1.62 Å (O–H···O 167°)", "H8": "1 O at 0.98 Å, facing 1 O at 1.83 Å (O–H···O 154°)", "O1": "1 C at 1.34 Å", "O2 and O3": "1 H at 0.98 to 1.00 Å and 1 C at 1.36 to 1.42 Å", "N": "2 H at 1.05 and 1.06 Å (108° apart) and 2 C at 1.48 and 1.49 Å (C–N–C 113°)"}, "lowest_mixture_of_other_formulas": [{"formula": "C", "share_of_atoms": 0.308}, {"formula": "NH3·H2O", "space_group": "Pbca", "share_of_atoms": 0.269, "formation_energy_eV_per_atom": -0.675}, {"formula": "H2O", "space_group": "R-3", "share_of_atoms": 0.231, "formation_energy_eV_per_atom": -1.067, "structure_is_from": "the Materials Project"}, {"formula": "CH4", "space_group": "I-43m", "share_of_atoms": 0.192, "formation_energy_eV_per_atom": -0.258, "structure_is_from": "the Materials Project"}], "energy_above_that_mixture_meV_per_atom": 159}, "structure": {"cell": {"a": 7.756, "b": 6.636, "c": 8.572, "beta": 98.31}, "sites": [["C", "2a", 0.0914, 0, 0.4492], ["C", "2a", 0.135, 0.9845, 0.7441], ["C", "2a", 0.1427, 0.9654, 0.3017], ["C", "2a", 0.1876, 0.926, 0.5873], ["C", "2a", 0.2433, 0.1648, 0.8078], ["C", "2a", 0.2973, 0.8543, 0.2964], ["C", "2a", 0.3165, 0.3739, 0.0464], ["C", "2a", 0.3357, 0.8105, 0.5788], ["C", "2a", 0.39, 0.7747, 0.4333], ["H", "2a", -0.0039, 0.0269, 0.7254], ["H", "2a", 0.0266, 0.5864, 0.5455], ["H", "2a", 0.0761, 0.348, 0.9116], ["H", "2a", 0.0836, 0.7164, 0.8338], ["H", "2a", 0.1397, 0.1402, 0.0238], ["H", "2a", 0.2381, 0.2841, 0.7196], ["H", "2a", 0.2649, 0.4287, 0.1502], ["H", "2a", 0.2653, 0.8501, 0.0669], ["H", "2a", 0.3508, 0.5007, 0.9766], ["H", "2a", 0.3787, 0.1184, 0.8391], ["H", "2a", 0.4083, 0.7463, 0.6846], ["H", "2a", 0.4313, 0.2813, 0.082], ["H", "2a", 0.5048, 0.684, 0.4258], ["O", "2a", 0.0504, 0.0294, 0.1672], ["O", "2a", 0.1663, 0.8314, 0.8608], ["O", "2a", 0.357, 0.8249, 0.1562], ["N", "2a", 0.1821, 0.2511, 0.9501]], "relaxed_in": "r²SCAN+rVV10", "before_relaxation": {"source": "a measured one from the Crystallography Open Database", "space_group": "P2_1", "cell": {"a": 7.873, "b": 6.79, "c": 8.638, "beta": 98.02}, "sites": [["C", "2a", 0.0908, 0, 0.4491], ["C", "2a", 0.132, 0.9873, 0.7415], ["C", "2a", 0.1391, 0.9621, 0.3028], ["C", "2a", 0.1843, 0.9286, 0.587], ["C", "2a", 0.2396, 0.16, 0.8076], ["C", "2a", 0.2872, 0.8497, 0.2982], ["C", "2a", 0.3124, 0.3585, 0.049], ["C", "2a", 0.3271, 0.8135, 0.5764], ["C", "2a", 0.3795, 0.7735, 0.4339], ["H", "2a", 0.006, 0.0291, 0.728], ["H", "2a", 0.006, 0.5711, 0.549], ["H", "2a", 0.08, 0.3271, 0.909], ["H", "2a", 0.083, 0.7571, 0.831], ["H", "2a", 0.142, 0.1531, 0.014], ["H", "2a", 0.243, 0.2761, 0.735], ["H", "2a", 0.264, 0.4161, 0.138], ["H", "2a", 0.278, 0.8341, 0.091], ["H", "2a", 0.352, 0.4601, 0.994], ["H", "2a", 0.359, 0.1191, 0.831], ["H", "2a", 0.39, 0.7601, 0.663], ["H", "2a", 0.403, 0.2731, 0.091], ["H", "2a", 0.472, 0.6971, 0.429], ["O", "2a", 0.0478, 0.0243, 0.1682], ["O", "2a", 0.1577, 0.8368, 0.8577], ["O", "2a", 0.3446, 0.8107, 0.1583], ["N", "2a", 0.1787, 0.2461, 0.949]]}}, "measured": ["Measured at an unlisted temperature: a = 7.873 Å, b = 6.790 Å, c = 8.638 Å and β = 98.02° (Acta Chemica Scandinavica, 1975; COD 5000029). The relaxed volume is 4.5% smaller. In the measured cell, the relaxed fractional coordinates put every atom but H within 0.13 Å of its measured place, and every H within 0.30 Å. A measured place of H is often rough, above all where it was found with X-rays, which hardly see H and put it too near the atom that it is bonded to."], "notes_on_the_results": {"notes": ["DFT reaches this structure both by itself and after a learned potential has taken the relaxation's first steps. No distortion of lower symmetry was looked for, except any that an order of spins or orbitals brings, so the crystal may be unstable against one.", "The strongest bonds, judged by their lengths, form separate C₉H₁₃O₃N groups, and the shortest contact between those is H–O at 1.62 Å. Between atoms other than H it is O–O at 2.60 Å.", "No moments survive from a start with parallel spins.", "The band gap is indirect, from the zone-boundary point k = (0, 0, 0.5) to the zone-boundary point k = (0.5, 0, 0). The least direct gap lies at a point near k = (0.37, 0, 0.3). Here k is in the reciprocal axes of the conventional cell."]}, "run_times": {"relaxation_and_ground_state": ["The learned potential PET-MAD, first guess at the structure, which DFT may not use (52 atoms): 44 s on 4 vCPUs (AMD EPYC).", "r²SCAN+rVV10 single point, 2 runs (52 atoms, 24 k-points, spin-polarised): 12 to 15 s each on 16 vCPUs (AMD EPYC).", "r²SCAN+rVV10 relaxation, 4 runs (52 atoms): from 17 s (18 k-points, 8 steps) to 33 s (24 k-points, 13 steps) on 16 vCPUs (AMD EPYC), summing to 99 s.", "r²SCAN+rVV10 single point with band energies, 3 runs (52 atoms, 24 k-points): from 12 s (bands at 15 k-points) to 29 s (bands at 75 k-points) on 16 vCPUs (AMD EPYC), summing to 68 s.", "Together these used 55 vCPU-minutes."]}}